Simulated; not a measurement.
{"formula": "Tl4Mg3SnF12", "space_group": "Im-3m", "property": "effective masses", "method": {"name": "r²SCAN without spin–orbit coupling or phonons, as the bare bands' conductivity masses, averaged over each edge's carriers at 300 K", "program": "The DFT code and BoltzTraP2 26.3.1"}, "notes": ["The distance to the next band is the least at one k-point, among the states within 0.1 eV of the edge.", "Spin–orbit coupling on its heavy atoms can change the masses markedly.", "The calculated cell is nearly 4 copies of a smaller one. That folds the bands, so the next band can be the same one, brought from another wavevector.", "The remaining notes are on the crystal's structure and ground state.", "Without spin–orbit coupling, the gap in r²SCAN of a halide of Tl or Pb is typically about 10% too narrow.", "With spin–orbit coupling a gap in r²SCAN is usually too narrow, so it needn't be nearer the real one than the gap without."], "caution": "Some of these results are doubtful; see the notes after them.", "structure": {"cell": {"a": 8.453}, "sites": [["Tl", "8c", 0.25, 0.25, 0.25], ["Mg", "6b", 0, 0.5, 0.5], ["Sn", "2a", 0, 0, 0], ["F", "12d", 0.25, 0, 0.5], ["F", "12e", 0.2739, 0, 0]], "relaxed_in": "r²SCAN", "starting_structure": "a calculated one from the Alexandria database"}, "values": {"electron_mass_mₑ": 0.5, "electron_density_of_states_mass_mₑ": 0.79, "effective_density_of_conduction_states_at_300_K_per_cm3": 1.8e+19, "distance_to_the_next_conduction_band_eV": 0.0, "hole_mass_mₑ": 19, "hole_density_of_states_mass_mₑ": 26, "effective_density_of_valence_states_at_300_K_per_cm3": 3.3e+21, "distance_to_the_next_valence_band_eV": 1.3}, "ground_state": {"method": "r²SCAN", "program": "dft", "energy_above_hull_meV_per_atom": 55, "magnetic_order": "none"}, "notes_on_the_results": {"notes": ["Two bands meet at the conduction bottom, to within 5 meV."], "on_the_method": {"known_error": "We have no test on bands as narrow as its holes', whose masses depend strongly on the functional, and whose real carriers often hop as small polarons."}}, "run_times": {"this_property": ["r²SCAN single point with band energies, 3 runs (20 atoms, 32 k-points): from 13 s (bands at 1 k-point) to 23 s (bands at 25 k-points) on 4 vCPUs (Intel Xeon), summing to 57 s.", "r²SCAN single point with band energies, 4 runs (20 atoms, 32 k-points): from 13 s (bands at 84 k-points) to 47 s (bands at 320 k-points) on 16 vCPUs (Intel Xeon), summing to 1.7 min.", "BoltzTraP2, band interpolation and Boltzmann transport (20 atoms, 4 bands, 175 irreducible k-points): 8 s on 4 vCPUs (AMD EPYC).", "Together these used 32 vCPU-minutes."]}}